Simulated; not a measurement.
{"formula": "C21H34O4SSi", "space_group": "P1", "property": "refractive index and optical absorption", "method": {"name": "r²SCAN+rVV10 by independent particles, moved to HSE06's gap, without excitons, local fields, phonons or spin–orbit coupling", "program": "dft", "known_error": "In our tests on three crystals of molecules or rare-gas atoms the refractive index was 6 to 9% too high, partly because their relaxed cells are denser than the measured ones."}, "notes": ["Local fields, which are strong in a molecule or a molecular ion, would lower the index most along its bonds, and can halve the birefringence, though they hardly changed a carbonate's.", "The onsets rest on HSE06's gap, which is too narrow in such crystals, and leave out excitons, which lower a real edge and so take back much of that error, or reverse it. In our two tests, that gap lay 0.3 and 0.4 eV above the measured edge of absorption.", "Coordinates of k are in the reciprocal axes of the conventional cell.", "The remaining notes are on the crystal's structure and ground state.", "In a crystal of molecules, the gap in r²SCAN+rVV10 was typically 35 to 45% narrower than by G₀W₀ in our tests."], "structure": {"cell": {"a": 6.208, "b": 7.621, "c": 11.983, "alpha": 88.48, "beta": 86.33, "gamma": 68.11}, "sites": [["H", "1a", 0, 0, 0], ["H", "1a", 0.0051, 0.0814, 0.8602], ["H", "1a", 0.0774, 0.1971, 0.9695], ["H", "1a", 0.1797, 0.4003, 0.2394], ["H", "1a", 0.1802, 1.0141, 0.5987], ["H", "1a", 0.191, 0.5068, 0.7293], ["H", "1a", 0.1773, 0.6225, 0.0386], ["H", "1a", 0.1982, 0.4589, 0.9329], ["H", "1a", 0.2369, 0.0775, 0.3132], ["H", "1a", 0.2193, 0.3925, 0.4889], ["H", "1a", 0.3646, 0.2397, 0.5961], ["H", "1a", 0.3818, 0.8373, 0.097], ["H", "1a", 0.3936, 0.6615, 0.3314], ["H", "1a", 0.4045, 0.0421, 0.7567], ["H", "1a", 0.4412, 0.0431, 0.067], ["H", "1a", 0.4514, 0.1649, 0.8706], ["H", "1a", 0.4894, 0.7538, 0.5532], ["H", "1a", 0.5242, 0.2703, 0.4744], ["H", "1a", 0.4988, 0.4702, 0.1448], ["H", "1a", 0.573, 0.4423, 0.6402], ["H", "1a", 0.5513, 0.1506, 0.2223], ["H", "1a", 0.6493, 0.8208, 0.0264], ["H", "1a", 0.661, 0.9432, 0.8308], ["H", "1a", 0.6655, 0.377, 0.8328], ["H", "1a", 0.7352, 0.483, 0.9462], ["H", "1a", 0.7491, 0.6064, 0.4033], ["H", "1a", 0.7913, 0.5481, 0.808], ["H", "1a", 0.7703, 0.9315, 0.5195], ["H", "1a", 0.8177, 0.5904, 0.1531], ["H", "1a", 0.8599, 0.7819, 0.6948], ["H", "1a", 0.8965, 0.0984, 0.6615], ["H", "1a", 0.9259, 0.616, 0.5868], ["H", "1a", 0.9461, 0.1686, 0.5233], ["H", "1a", 0.9855, 0.6896, 0.9302], ["Si", "1a", 0.3682, 0.6955, 0.8654], ["C", "1a", 0.0449, 0.3432, 0.2342], ["C", "1a", 0.076, 0.1646, 0.2765], ["C", "1a", 0.0932, 0.0585, 0.9385], ["C", "1a", 0.0935, 0.8083, 0.4299], ["C", "1a", 0.1652, 0.6073, 0.9492], ["C", "1a", 0.2182, 0.6141, 0.6727], ["C", "1a", 0.3199, 0.7035, 0.4156], ["C", "1a", 0.3505, 0.9301, 0.9217], ["C", "1a", 0.379, 0.3427, 0.5339], ["C", "1a", 0.4203, 0.5036, 0.5903], ["C", "1a", 0.4626, 0.9041, 0.0344], ["C", "1a", 0.4738, 0.0246, 0.8396], ["C", "1a", 0.4866, 0.6324, 0.5064], ["C", "1a", 0.6676, 0.5106, 0.8629], ["C", "1a", 0.66, 0.3842, 0.1814], ["C", "1a", 0.6871, 0.207, 0.225], ["C", "1a", 0.8388, 0.4516, 0.1858], ["C", "1a", 0.8958, 0.0988, 0.2709], ["C", "1a", 0.954, 0.8806, 0.5384], ["C", "1a", 0.9828, 0.72, 0.6239], ["C", "1a", 0.998, 0.0508, 0.5825], ["O", "1a", 0.0925, 0.7468, 0.2155], ["O", "1a", 0.282, 0.7418, 0.7357], ["O", "1a", 0.713, 0.526, 0.4595], ["O", "1a", 0.7171, 0.8465, 0.3282], ["S", "1a", 0.9433, 0.8611, 0.3055]], "relaxed_in": "r²SCAN+rVV10", "starting_structure": "a measured one from the Crystallography Open Database"}, "values": {"refractive_index_at_long_wavelengths": 1.65, "electronic_permittivity": 2.72, "refractive_index_at_589_nm": 1.67, "refractive_index_at_589_nm_by_polarisation": {"at 22° from c": 1.6, "at 29° from b": 1.69, "at 48° from a": 1.73}, "birefringence_at_long_wavelengths": 0.111, "birefringence_at_589_nm": 0.127, "abbe_number": 40, "onset_of_direct_absorption_at_1_per_μm_eV": 4.99, "onset_above_band_gap_eV": 0.04, "onset_of_direct_absorption_at_10_per_μm_eV": 5.35, "direct_absorption_at_589_nm_per_μm": 0, "efficiency_of_an_ideal_solar_cell_0.5_μm_thick_by_direct_absorption_percent": 0.0}, "ground_state": {"method": "r²SCAN+rVV10", "program": "dft", "energy_above_hull_meV_per_atom": 177, "magnetic_order": "none"}, "notes_on_the_results": {"notes": ["Every transition is moved up by 1.00 eV, which makes the least direct gap 4.95 eV, as in HSE06. That is also its band gap, to within 0.02 eV.", "The transition across r²SCAN+rVV10's least direct gap, at the zone-boundary point k = (0, 0.5, 0), is weak: its Kane energy 2|p|²/m is 0.02 eV, as a mean over polarisations. The first transition at that point whose mean Kane energy is 1 eV or more lies 1.47 eV higher.", "Some polarisation reaches 1 per μm at 4.96 eV, and at 5.70 eV all of them do, a spread of 0.74 eV. The first polarisation lies at 44° from a and the last at 18° from c, 84° apart.", "Up to 12 eV, the mean ε₂, smoothed by 0.1 eV, has peaks of 2.0 at 5.8 eV and 2.5 at 6.4 eV.", "The remaining notes are on the crystal's structure and ground state.", "Its volume ends 6% smaller than in the measured structure from which it began. The calculation leaves out thermal and zero-point expansion."]}, "run_times": {"this_property": ["HSE06 single point with band energies (61 atoms, 12 k-points, bands at 8 k-points): 57 s on 16 vCPUs (AMD EPYC).", "r²SCAN+rVV10 single point with independent-particle optics (61 atoms, 40 k-points, 20-point k-mesh for the optics, 212 bands, k·p interpolation between the k-points): 53 s on 16 vCPUs (AMD EPYC).", "r²SCAN+rVV10 single point with independent-particle optics (61 atoms, 40 k-points, 1 k-point for the optics, 88 empty bands): 46 s on 16 vCPUs (AMD EPYC).", "Together these used 42 vCPU-minutes."]}}